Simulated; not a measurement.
{"formula": "HfTiGa2", "space_group": "P4/mmm", "property": "orbital make-up of the electronic states", "method": {"name": "r²SCAN, with Löwdin's projections of the states", "program": "our DFT code", "known_error": "In our tests on 61 crystals, our DFT code and VASP agreed within 0.05 eV on a centre and 1 point on a share nine times in ten, but another choice of orbitals often changes a share by 10 to 60% of itself, and typically moves a centre by 0.1 eV, or by 0.3 for an early metal's d and 0.7 for a metal's p."}, "notes": ["Our DFT code projects the states on free atoms' orbitals, made orthogonal by Löwdin's method, and our own script averages over energy, so counts and shares are approximate.", "A shell's centre is the mean energy of the middle 80% of its filled states, over all its element's atoms, and its marks are the means around their 10% and 90% points. Its count includes its share of the bonds, so a formally empty shell has one too.", "Energies are from the Fermi level, and states are counted down to −17 eV. A shell may have gaps between its marks, so its centre is a mean and needn't be a level. Weight in a distant band can pull a mark far out, and the centre too.", "Densities of states are of both spins, and are converged to about 5%, except beside narrow peaks and in dips. Those at the Fermi level are averaged over about 0.1 eV, so beside a steep edge they take in its tail.", "The rest of the states lies in shells that aren't named, such as most elements' outer s, or in no orbital, as between the atoms. Most metals' empty p shells aren't projected on, so their neighbours' counts and shares take in part of that weight.", "These states are calculated without spin–orbit coupling, which would split Hf 5d."], "caution": "The crystal's structure or ground state is in some doubt; see the notes after the results.", "values": {"filled_shells": {"Hf 5d": {"electrons_per_atom": 3.2, "centre_eV": -2.26, "lower_mark_eV": -6.3, "upper_mark_eV": -0.4}, "Ti 3d": {"electrons_per_atom": 2.9, "centre_eV": -1.49, "lower_mark_eV": -4.4, "upper_mark_eV": -0.3}, "Ga 4s": {"electrons_per_atom": 1.1, "centre_eV": -7.0, "lower_mark_eV": -9.5, "upper_mark_eV": -3.4}, "Ga 4p": {"electrons_per_atom": 2.3, "centre_eV": -3.23, "lower_mark_eV": -7.5, "upper_mark_eV": -1.0}}, "states_at_the_fermi_level_per_eV_per_atom": 0.55, "mean_states_per_eV_per_atom_in_ranges_from_the_fermi_level": {"−1.5 to 0 eV": 0.63, "−0.3 to 0 eV": 0.58, "0 to 0.3 eV": 0.56, "0 to 1.5 eV": 0.61}, "shares_at_the_fermi_level_percent": {"Ti 3d": 47, "Hf 5d": 29, "Ga 4p": 16, "Ga 4s": 3, "the rest": 5}, "states_at_the_fermi_level_per_eV_per_atom_of_its_element": {"Hf 5d": 0.63, "Ti 3d": 1.04, "Ga 4s": 0.027, "Ga 4p": 0.17}}, "structure": {"cell": {"a": 4.089, "c": 4.026}, "sites": [["Hf", "1a", 0, 0, 0], ["Ti", "1c", 0.5, 0.5, 0], ["Ga", "2e", 0, 0.5, 0.5]], "relaxed_in": "r²SCAN", "starting_structure": "a calculated one from the Alexandria database"}, "ground_state": {"method": "r²SCAN", "program": "our DFT code", "energy_above_hull_meV_per_atom": 89, "magnetic_order": "antiferromagnetic"}, "notes_on_the_results": {"notes": ["Within 1.5 eV of the Fermi level the density of states, per eV and atom and averaged over about 0.1 eV, is highest (0.93) at the upper end of that range. Within 1.5 eV of the Fermi level it is lowest (0.45) at −1.45 eV.", "The remaining notes are on the crystal's structure and ground state.", "Only some starts reach its moments, and DFT often gives such a metal moments that the real one lacks, so this one's may not be real."]}, "run_times": {"this_property": ["Our DFT code, r²SCAN single point with density of states (8 atoms, 324 k-points, 2,304-point k-mesh for the density of states, spin-polarised): 34 s on 16 vCPUs (AMD EPYC)."]}}